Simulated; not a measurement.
{"formula": "SrCa2BiN", "space_group": "P4/mmm", "property": "doping limits", "method": {"name": "r²SCAN+rVV10 supercells of the charged native defects, at one k-point, corrected for their size, and set against HSE06's band edges", "program": "VASP 6.6.1, with our DFT code for the band edges and the permittivity, and pydefect 0.10.1 for the correction", "known_error": "Where two crystals' limits differed by 0.75 eV or more, the one with the lower value had reached the higher measured carrier density in 26 of 26 p-type pairs, mostly against three oxides, and 36 of 47 n-type ones, and in wide gaps the limits can be too hopeful by 0.7 eV or more."}, "notes": ["A limit is the Fermi level at which the first of these native defects costs nothing, and says nothing of whether a dopant dissolves or is shallow.", "The remaining notes are on the crystal's structure and ground state.", "The ground state's two gaps alone don't show whether spin–orbit coupling has inverted the bands.", "Without spin–orbit coupling, the gap in r²SCAN+rVV10 of a compound of Pb, Bi or Po can be far wider than the real one, as it is in PbTe and Bi₂Te₃.", "With spin–orbit coupling a gap in r²SCAN+rVV10 is usually too narrow, unless the bands are inverted, so it needn't be nearer the real one than the gap without."], "structure": {"cell": {"a": 4.905, "c": 5.155}, "sites": [["Sr", "1a", 0, 0, 0], ["Ca", "2e", 0, 0.5, 0.5], ["Bi", "1c", 0.5, 0.5, 0], ["N", "1b", 0, 0, 0.5]], "relaxed_in": "r²SCAN+rVV10", "starting_structure": "a calculated one from the Alexandria database"}, "values": {"host_band_gap_eV": 0.83, "p_type_limit_above_valence_band_eV": -0.33, "n_type_limit_below_conduction_band_eV": -0.94, "growth_for_these_limits": "the best for each doping"}, "ground_state": {"method": "r²SCAN+rVV10", "program": "our DFT code", "energy_above_hull_meV_per_atom": 20, "magnetic_order": "none"}, "notes_on_the_results": {"notes": ["The limits are from vacancies of Sr, Ca, Bi and N; interstitial Sr, Ca, Bi and N; the antisites N on Sr, N on Ca, Bi on Sr, Bi on Ca, Sr on N, Sr on Bi, Ca on N and Ca on Bi. Net charges are in brackets, with any spin. With its electrons paired, each is taken at its usual charges, or, if it has none, at growing charges of both signs, up to one that is too great for it, and beyond 4 only as far as its ions' full charges lead. Unpaired electrons are tried where one of those states has a level for them. A listed state needn't be the defect's stable one anywhere in the gap, and at a high charge may include carriers that the host traps beside it. The supercell has 50 atoms, and its images lie 11.1 Å apart. There, at one mean-value k-point, away from Γ, VASP relaxed 173 defect structures with PBEsol, and then, with r²SCAN+rVV10, each defect's best at each charge that it held. A relaxation stops, often at its first step in the second functional, once it is predicted to gain under 4 meV more in the first or 8 meV in the second, and that gain is counted. One that runs out of steps may have up to 50 meV left. The size correction (after Kumagai and Oba) uses a static permittivity of 24 to 31 by axis, from our DFT code's perturbation theory with r²SCAN. That functional gives this crystal a direct gap of only 0.51 eV, so the permittivity is a rough one, from a coarse k-mesh that avoids the points of high symmetry.", "Aligned by the mean electrostatic potential, HSE06's valence-band top lies 0.32 eV below r²SCAN+rVV10's, and its conduction-band bottom 0.06 eV above r²SCAN+rVV10's, whose gap is 0.45 eV with the supercell's settings. These values leave out spin–orbit coupling, which narrows the ground state's gap by 0.30 eV. The chemical potentials are bounded by the crystal's competing phases, calculated in our DFT code with r²SCAN+rVV10 at 0 K, and by N₂ at 1000 K and 1 bar, with free energies from CODATA and the NIST-JANAF tables. Any lower form of its own formula is ignored. These energies put the crystal 20 meV per atom above its competing phases of other formulas, which is within the functional's error, so it is taken as level with them, which narrows the chemical potentials' range or fixes them.", "p-type limit: −0.33 eV, counted from the valence-band top into the gap, and so inside the band. Only with the Fermi level there would the N vacancy (2+, spin 1/2) cost nothing. This is with chemical potentials, counted from the elements at 0 K, of −1.14 eV for Sr, −1.38 eV for Ca, −1.09 eV for Bi and −1.03 eV for N, in equilibrium with N₂ gas at 1000 K and 1 bar, solid Ca₃BiN from the Materials Project, solid Sr₃BiN from the Materials Project and solid Sr₄Bi₃ (structure by analogy).", "In that growth, with the Fermi level at the valence-band top, the formation energies, in the order in which the donors would pin it, are 0.66 eV for the N vacancy (2+, spin 1/2), 1.19 eV for the N vacancy (3+), 2.14 eV for the Bi vacancy (2+, spin 1/2), 3.23 eV for the Bi vacancy (3+), 1.23 eV for the N vacancy (+), 1.32 eV for interstitial N (+, spin 1), 3.10 eV for interstitial Ca (2+), 7.84 eV for Sr on N (5+), 7.99 eV for Ca on N (5+), 4.89 eV for Sr on Bi (3+), 4.91 eV for Ca on Bi (3+), 5.21 eV for interstitial Bi (3+), 3.53 eV for interstitial Sr (2+), 7.93 eV for Sr on N (4+, spin 1/2), 2.26 eV for the Bi vacancy (+), 2.35 eV for Bi on Ca (+), 2.55 eV for Bi on Sr (+), 5.11 eV for Ca on Bi (2+, spin 1/2), 5.37 eV for Sr on Bi (2+, spin 1/2), 8.30 eV for Sr on N (3+, spin 1), 3.17 eV for N on Ca (+), 4.55 eV for N on Sr (+), 4.84 eV for interstitial Bi (+), 5.64 eV for Ca on Bi (+, spin 1) and 6.03 eV for Sr on Bi (+, spin 1). Where a defect costs more at a greater charge, by these energies it never takes that charge with the Fermi level in the gap. For a lower form of Sr on N (3+, spin 1), Ca on N (3+) and Ca on N (4+) there is only a rough estimate from PBEsol, by which each would pin the Fermi level later. Around the N vacancy (2+, spin 1/2), its 4 nearest Ca (at first 2.45 Å away) move about 0.2 Å outwards, and its 2 nearest Sr (at first 2.58 Å away) move about 0.1 Å outwards.", "n-type limit: −0.94 eV, counted from the conduction-band bottom into the gap, and so inside the band. Only with the Fermi level there would the Ca vacancy (2−) cost nothing. This is with chemical potentials, counted from the elements at 0 K, of 0.00 eV for Sr, −0.24 eV for Ca, −2.92 eV for Bi and −2.63 eV for N, in equilibrium with elemental Sr, solid Ca₃BiN from the Materials Project, solid Sr₃BiN from the Materials Project and solid Sr₅Bi₃ from the Materials Project.", "In that growth, with the Fermi level at the conduction-band bottom, the formation energies, in the order in which the acceptors would pin it, are 1.89 eV for the Ca vacancy (2−), 2.49 eV for the Sr vacancy (2−), 5.69 eV for N on Ca (3−), 6.21 eV for Bi on Ca (3−), 6.42 eV for N on Sr (3−), 5.14 eV for N on Ca (2−, spin 1/2), 5.75 eV for Bi on Ca (2−, spin 1/2), 2.88 eV for interstitial N (−), 6.04 eV for N on Sr (2−, spin 1/2), 3.54 eV for Ca on Bi (−, spin 1), 4.88 eV for N on Ca (−, spin 1), 5.14 eV for interstitial Bi (−), 5.57 eV for Bi on Ca (−, spin 1), 5.73 eV for N on Sr (−, spin 1) and 6.52 eV for Bi on Sr (−). Where a defect costs more at a greater charge, by these energies it never takes that charge with the Fermi level in the gap. Around the Ca vacancy (2−), its 2 nearest N (at first 2.45 Å away) move about 0.25 Å outwards.", "Interstitial N (3+), interstitial N (2+), N on Sr (3+), N on Sr (2+), N on Ca (3+), N on Ca (2+), Bi on Sr (3+), Bi on Sr (2+), Bi on Ca (3+), Bi on Ca (2+), Sr on Bi (5+), Sr on Bi (4+), Ca on Bi (5+) and Ca on Bi (4+) are left out, since each doesn't hold that charge here, and takes electrons from the valence band or from distant atoms. Sr on N (+), Ca on N (+), the N vacancy (3−), the N vacancy (−), the N vacancy (2−), the Bi vacancy (3−), the Bi vacancy (−), the Bi vacancy (2−), interstitial N (3−), interstitial N (2−), interstitial Bi (3−), interstitial Bi (2−), N on Sr (5−), N on Sr (4−), N on Ca (5−), N on Ca (4−), Bi on Sr (3−), Bi on Sr (2−), Bi on Ca (5−), Bi on Ca (4−), Sr on N (−), Sr on Bi (−), Ca on N (−), Ca on Bi (3−) and Ca on Bi (2−) are left out, since each doesn't hold that charge here, and gives electrons to the conduction band or to distant atoms. Whether a defect holds a charge was tested only in PBEsol or r²SCAN, so a state that is left out might be held with the Fermi level between r²SCAN's band edge and HSE06's. Both limits lie beyond r²SCAN's own band edges, so such a state could pin the Fermi level sooner. A hole or an electron in a wide orbital that is made of a band's own states is taken to move with that band's edge from r²SCAN to HSE06. The formation energies above include that change, which is 0.64 eV for the Bi vacancy (3+), 0.64 eV for interstitial Bi (+), 0.64 eV for N on Sr (+) and 0.06 eV for Ca on Bi (−, spin 1). Far inside a band, a charge state that wasn't calculated can form first. So may one that the defect doesn't hold at the band's edge. Such a limit can therefore be too hopeful, by up to about 1 eV."]}, "run_times": {"this_property": ["Our DFT code, r²SCAN single point, 2 runs (5 atoms): 6 s (5×5×5 k-mesh) and 8 s (320 k-points) on 4 vCPUs (AMD EPYC).", "Our DFT code, r²SCAN single point with band energies, 2 runs (5 atoms, 192 k-points): 6 s (bands at 3 k-points) and 10 s (bands at 113 k-points) on 4 vCPUs (AMD EPYC).", "Our DFT code, HSE06 single point (5 atoms, 128 k-points): 16 s on 16 vCPUs (Intel Xeon).", "Our DFT code, r²SCAN single point with band energies (5 atoms, 216 k-points, bands at 4 k-points): 5 s on 4 vCPUs (Intel Xeon).", "Our DFT code, r²SCAN DFPT permittivity and Born charges with their ground state (5 atoms, 5×5×5 k-mesh): 3.0 min on 4 vCPUs (Intel Xeon).", "Our DFT code, r²SCAN DFPT Γ-point phonons with their ground state (5 atoms, 5×5×5 k-mesh): 9.0 min on 4 vCPUs (Intel Xeon).", "pydefect, finite-size charge corrections, 222 runs: 2 to 4 s each on 4 vCPUs, summing to 10 min.", "Its runs, timed or not, include those on the perfect crystal, and any on an element, but not those behind its hull of competing phases."]}}